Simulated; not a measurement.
{"formula": "MgWO4", "space_group": "P2/c", "property": "point defect", "of": {"defect": "interstitial O"}, "method": {"name": "r²SCAN supercell at one k-point, searched from several starting structures in PBEsol, corrected for its size, and set against HSE06's band edges", "program": "VASP 6.6.1, with our DFT code for the band edges and the permittivity, and pydefect 0.10.1 for the correction", "known_error": "This sort of defect wasn't checked systematically, but donors' levels deeper than 0.1 eV were 0.4 eV from measured ones on average, and anion vacancies' 0.6 eV; formation energies were 0.5 eV off for Schottky and Frenkel pairs, nearly all in halides, and a like calculation of neutral oxygen vacancies was 0.8 eV off."}, "notes": ["Charges from +2 to −2 were calculated, in a supercell of 96 atoms whose images lie 11.0 Å apart. There, at one mean-value k-point, away from Γ, VASP relaxed 16 defect structures with PBEsol, and then, with r²SCAN, the best at each charge that the defect held. A relaxation stops, often at its first step in the second functional, once it is predicted to gain under 4 meV more in the first or 8 meV in the second, and that gain is counted. One that runs out of steps may have up to 50 meV left. The size correction (after Kumagai and Oba) uses a static permittivity of 10.9 to 18.2 by axis.", "O₂ is taken as no richer than at 1000 K and 1 bar, and all else is at 0 K.", "The remaining notes are on the crystal's structure and ground state.", "In a wide-gap oxide of Ti, V, Nb, Ta, Mo or W, the gap in r²SCAN is typically 0 to 15% below the measured edge of absorption, by our tests."], "caution": "The crystal's structure or ground state is in some doubt; see the notes after the results.", "structure": {"cell": {"a": 4.685, "b": 5.687, "c": 4.923, "beta": 90.5}, "sites": [["Mg", "2e", 0, 0.1713, 0.25], ["W", "2f", 0.5, 0.6827, 0.25], ["O", "4g", 0.243, 0.1229, 0.5995], ["O", "4g", 0.284, 0.3926, 0.0633]], "relaxed_in": "r²SCAN", "starting_structure": "a measured one from the Crystallography Open Database"}, "values": {"host_band_gap_eV": 4.85, "stable_charges": [2, 1, 0, -2], "transition_levels": [{"charges": "+2/+1", "above_valence_band_eV": 0.84, "below_conduction_band_eV": 4.0}, {"charges": "+1/0", "above_valence_band_eV": 1.47, "below_conduction_band_eV": 3.37}, {"charges": "0/-2", "above_valence_band_eV": 3.4, "below_conduction_band_eV": 1.45}], "formation_energy_with_fermi_level_at_valence_band_top_eV": {"+2": 0.97, "+1": 1.82, "0": 3.29, "-1": 7.0, "-2": 10.09}, "formation_energy_with_fermi_level_in_mid_gap_eV": 3.29, "growth_for_these_energies": {"favours_the_defect": "most", "chemical_potentials_from_elements_at_0_K_eV": {"O": -1.1}, "in_equilibrium_with": ["O₂ gas at 1000 K and 1 bar"]}, "opposite_growth": {"chemical_potentials_from_elements_at_0_K_eV": {"O": -3.33}, "in_equilibrium_with": ["elemental W", "solid MgO from the Materials Project"], "adds_to_formation_energy_eV": 2.23}, "unpaired_electrons": {"+2": 0, "+1": 1, "0": 0, "-2": 0}, "capture_of_a_carrier": {"charge_before": -2, "captures": "hole", "zero_phonon_line_eV": 3.09, "relaxation_energy_eV": 1.38, "mean_phonon_energy_meV": 51, "huang_rhys_factor": 27.1, "classical_barrier_to_nonradiative_capture_eV": 0.53, "emission_peak_if_radiative_eV": 1.71, "emission_width_at_300_K_eV": 0.72}}, "ground_state": {"method": "r²SCAN", "program": "our DFT code", "energy_above_hull_meV_per_atom": 0, "magnetic_order": "none"}, "notes_on_the_results": {"notes": ["Aligned by the mean electrostatic potential, HSE06's valence-band top lies 0.75 eV below r²SCAN's, and its conduction-band bottom 0.42 eV above r²SCAN's, whose gap is 3.67 eV with the supercell's settings. These values leave out spin–orbit coupling, which narrows the ground state's gap by 0.02 eV. Unless it is said below, a deep level stays put while those edges move, so its depth changes by that edge's shift.", "The level (0/−2) takes more than one electron at once (negative U), and there the charge −1 lies 0.31 eV higher.", "At a charge of −2, it has 2 W at 2.00 to 2.13 Å, 2 Mg at 2.14 to 2.21 Å and 3 O at 2.16 to 2.28 Å, and one O atom has moved 0.9 Å away from it. At a charge of 0, it has 1 O at 1.48 Å, and one O atom has moved 0.8 Å away from it. At a charge of +1, with one unpaired electron and 81% of the atoms' spin on two O, it has 1 O at 1.34 Å. At a charge of +2, it has 2 O at 1.47 Å.", "From its element at 0 K, whatever else that would form, it costs 1.10 eV less.", "At a charge of −2 the defect can capture a hole from the valence-band top, which frees 3.09 eV. The atoms then move, by 2.9 amu^½ Å in mass-weighted distance, and give 1.38 eV to phonons, so the emission peaks at 1.71 eV. Of that relaxation, 0.29 eV is the correction for the cell's size, mostly for the ions' polarisation beyond it. The motion and its forces are only those within the cell. By the forces that set off that motion, the phonons' mean energy is 51 meV, and so the Huang–Rhys factor is 27. That makes the band 0.62 eV wide at half its height in the cold, and 0.72 eV at 300 K. The two states' parabolas cross 0.53 eV up, which is the classical barrier to capture without light. Any error in HSE06's gap passes into these energies. This capture is at the level (−1/−2), 3.09 eV above the valence-band top and 1.76 eV below the conduction-band bottom. That isn't among the levels above, since the state at a charge of −1 misses being stable by 0.31 eV where it comes nearest. In that state, with one unpaired electron and 86% of the atoms' spin on two O, it has 2 O at 1.91 to 2.23 Å, 2 W at 2.04 to 2.13 Å and 1 Mg at 2.19 Å, and one O atom has moved 0.8 Å away from it. Stiff modes rule the phonons' mean energy, so the Huang–Rhys factor is a lower bound. The hole is taken from its band's edge, though by this method it first traps itself in this crystal, by 0.71 eV, which would lower the zero-phonon line by as much. In our tests in GaN, this method's emission peaks were 0.15 to 0.9 eV too low.", "By this method, the last hole at a charge of +2 is bound hardly more deeply, if at all, than one that traps itself in the perfect crystal, which gains 0.71 eV with its self-interaction avoided. So it may belong or pass to the host, and that charge may not be stable. Each charge's spin was chosen in PBEsol, at a k-point that splits degenerate levels, so a higher one may be the true one. Only its likeliest places were calculated, so a lower one may have been missed. Only the nearest neighbours are listed, so longer bonds may be left out. In such a compound of W, HSE06's gap may be too wide as well as too narrow, and the levels' depths err with it. The edges' error also passes into the formation energies of charged states, and of those with a shallow or localised carrier.", "The remaining notes are on the crystal's structure and ground state.", "Only estimates put some other structures of this formula higher, so one may still be lower. They rest partly on a stored DFT result in our DFT code's r²SCAN, and partly on a structure that a learned potential relaxed, and DFT didn't."]}, "run_times": {"this_property": ["Our DFT code, r²SCAN single point (12 atoms, 72 k-points): 5 s on 4 vCPUs (AMD EPYC).", "Our DFT code, HSE06 single point with band energies (12 atoms, 48 k-points, bands at 4 k-points): 36 s on 16 vCPUs (AMD EPYC).", "Our DFT code, r²SCAN single point with band energies (12 atoms, 160 k-points, bands at 4 k-points): 8 s on 4 vCPUs (AMD EPYC).", "Our DFT code, r²SCAN DFPT Γ-point phonons, permittivity and Born charges with their ground state (12 atoms, 72 k-points, further k-points of its own for the field's response): 18 s on 16 vCPUs (AMD EPYC).", "pydefect, finite-size charge corrections, 24 runs: 2 to 5 s each on 4 vCPUs (AMD EPYC), summing to 75 s.", "Its runs, timed or not, include those on the perfect crystal, and any on an element, but not those behind its hull of competing phases."]}}